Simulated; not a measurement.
{"material": "a (001) superlattice of rutile TiO₂ and SiO₂, with 5 and 1 planes of cations in turn, stress-free", "wanted": "its permittivity, soft modes and gap, as a capacitor's dielectric", "series": ["a (001) superlattice of rutile TiO₂ and another oxide, with 5 and 1 planes of cations in turn, stress-free: that oxide changes", "a (001) superlattice of rutile TiO₂ and SiO₂, stress-free: the number of planes of each changes", "a (hkl) superlattice of rutile TiO₂ and SiO₂, with 5 and 1 planes of cations in turn, stress-free: the layers' plane changes"], "method": "Plane-wave PAW DFT in VASP 6.6.1 (a patched build, r10), at 0 K and without spin, in a neutral periodic cell, Ti₁₀Si₂O₂₄. It has a cutoff of 600 eV, mostly the GW potentials, a correction for Pulay stress, and 8 k-points, moved a quarter of a step off Γ. The learned potential PET-MAD searched for distortions from 34 shaken starts, and PBEsol relaxed its lowest 2 minima and went on from the lowest. Each functional relaxed the atoms and the lattice itself, and went on downhill wherever a vibration at Γ was unstable, alone or with a strain, whose stiffness was taken from the learned potential. So only distortions with this cell's period were tried. Force constants are by central differences: along all 105 directions in PBEsol, and along the soft and polar ones (16 in r²SCAN+rVV10 and 16 in the LDA) in the others, with PBEsol's between the rest. Optical permittivities and Born charges are by perturbation theory, which VASP doesn't have for meta-GGAs. So each permittivity that is labelled r²SCAN+rVV10 has that functional's structure and forces, but PBEsol's optical part and Born charges on that structure. For fields of 1 MV/cm, the atoms are relaxed at fixed strain under the field's forces on their zero-field Born charges, with the symmetry that the field leaves. Gaps are on a finer mesh through Γ. A hybrid's is for the r²SCAN+rVV10 structure, as PBEsol's gap there plus the hybrid's change from it on a coarse mesh. The dielectric-dependent hybrid is PBE0 with its share of exact exchange set to 1 over PBEsol's mean optical permittivity there.", "definitions": "Permittivities are relative and at fixed strain, for one domain with classical ions at 0 K, and have no part from moving walls, hopping defects or carriers. a, b and c are the conventional axes of the ideal rutile structure, as this cell deforms them. Where it shears them, values along a, b and c are along the three perpendicular directions that lie nearest to them. A mean is a third of the trace. A numerical range is for every force constant being 0.1 eV/Å² stiffer or softer, and a permittivity is given as over a value where a direction that carries a dipole is too flat to resolve. The permittivity between two fields is the change in electric displacement over the change in field, each applied to the relaxed cell. An axis's soft mode is the lowest transverse vibration that gives at least a tenth of the ions' permittivity along it, or else the one that gives most. Where several give about a tenth, a slight change in the forces can change which that is. A negative frequency is an imaginary one. A polar distortion is one that allows a polarisation which the ions on their ideal sites wouldn't, and may be only a dopant's off-centring. Shifts are from the nearest ideal sites, less the anions' mean shift. Their polarisation has no part from the electrons, and includes that of the atoms that move around a dopant or vacancy, which isn't ferroelectricity. Space groups hold within 0.012 Å, and coordinations are Hoppe's effective ones. A cell's framework is the bonds of the cations on Ti's sites, up to 1.3 times each one's mean length. The cell counts as its phase while it keeps most of the ideal framework's bonds, gains few others, and keeps roughly its shape, so it may be tilted, distorted, or rebuilt around a dopant.", "known_errors": ["Against measurements, where the first method is judged by marks that were set beforehand. In these checks alone, a cell with any polar distortion counts as having a 1/ε of 0, since none of the measured crystals is ferroelectric.", "1/ε of rutile, anatase, SnO₂ and GeO₂ at room temperature, in r²SCAN+rVV10, PBEsol and the LDA: 7 values are off by a mean 27%, 31% and 21%, or with signs −23%, −31% and −19% (mark 20%). That misses.", "1/ε of rutile, titanates and BaZrO₃ under 50 K, in r²SCAN+rVV10, PBEsol and the LDA: 6 values are off by a mean 32%, 49% and 31%, or with signs −27%, −49% and −2.7% (mark 20%). That misses.", "1/ε between undoped oxides or their axes, in r²SCAN+rVV10, PBEsol and the LDA: 20 changes are off by 23%, 24% and 26% of their mean size (mark 50%); the sign is right in 20, 20 and 20 of 20 (mark 80%). That passes. Scored again afterwards, with each polar cell's own permittivity: 20 changes are off by 24%, 26% and 26% of their mean size; the sign is right in 20, 19 and 20 of 20.", "SrTiO₃'s permittivity between ±1 MV/cm at room temperature, from a fit that is probably extrapolated, and which of two directions in rutile a field lowers more, in r²SCAN+rVV10, PBEsol and the LDA: 1 value is off by 39%, 54% and 17%, or with signs 39%, 54% and 17% (mark 30%); the sign is right in 1, 1 and 1 of 1 (mark 100%). That misses.", "Undoped oxides' soft modes at room temperature, in r²SCAN+rVV10, PBEsol and the LDA: 11 values are off by a mean 17%, 27% and 15%, or with signs −14%, −27% and −9% (mark 15%). That misses.", "Undoped oxides' lattice constants at room temperature, in r²SCAN+rVV10, PBEsol and the LDA: 12 values are off by a mean 0.2%, 0.3% and 1.2%, or with signs −0.2%, −0.3% and −1.2% (mark 0.5%). That passes.", "Undoped oxides' optical permittivity, which for the first method is PBEsol's on its structure, in r²SCAN+rVV10, PBEsol and the LDA: 7 values are off by a mean 15%, 16% and 15%, or with signs 15%, 16% and 15% (mark 10%). That misses.", "Undoped oxides' gaps, mostly optical ones, in HSE06, the dielectric-dependent hybrid, r²SCAN+rVV10, PBEsol and the LDA: 18 values are off by a mean 8%, 6%, 29%, 42% and 40%, or with signs −2.6%, 3.0%, −29%, −42% and −40% (mark 10%); 11 changes are off by 38%, 20%, 38%, 48% and 43% of their mean size (mark 50%); the sign is right in 10, 11, 10, 9 and 10 of 11 (mark 80%). That passes.", "No superlattice has a check against measurements.", "Undoped rutile TiO₂ is much too soft here. Its permittivity in r²SCAN+rVV10 is about 270 along a and 440 along c, against a measured 90 and 167 at room temperature, and 115 and 251 at 4 K (Samara and Peercy). So it probably turns polar too readily with strain or dopants. In PBEsol even the stress-free crystal distorts, by its vibration at (½, ½, ¼), which the real one doesn't.", "A ferroelectric cell's permittivity is that of one frozen domain. So a dopant or strain that makes it more polar can lower it here, and yet raise it at room temperature, by bringing the Curie point nearer. No such permittivity has a check against measurements.", "A finer k-mesh moved a soft mode's force constant by up to 0.1 eV/Å² in rutile, anatase and SrTiO₃, which is about 3% of a permittivity of 100, and 30% of one of 1,000. Equivalent axes can differ by as much. Four cases were repeated whole on finer meshes, which moved their gaps by under 1%.", "In the first 63 repeats in Quantum ESPRESSO, with other potentials, PBEsol's 1/ε differed by a median 3%. Soft crystals differed more: KTaO₃'s permittivity was about 330 here and 2,500 there, and BaO's 109 and 75.", "The learned potential slightly favours polar forms. Of the first 135 cells that were searched again from another seed, two ended lower, by 1 and 4 meV per formula unit. "], "static_permittivity_normal_to_the_layers": {"r²SCAN+rVV10": 112, "PBEsol": 144, "LDA": 115}, "static_permittivity_along_a_b_c": {"r²SCAN+rVV10": [82.8, 82.8, 112], "PBEsol": [82.1, 82.1, 144], "LDA": [80.3, 80.3, 115]}, "mean_static_permittivity": {"r²SCAN+rVV10": 92.7, "PBEsol": 103, "LDA": 91.8}, "principal_static_permittivities": {"r²SCAN+rVV10": [77.6, 78.9, 121], "PBEsol": [69.7, 88.3, 150], "LDA": [73.9, 79.1, 123]}, "optical_permittivity_along_a_b_c": {"PBEsol on the r²SCAN+rVV10 structure": [6.58, 6.58, 7.86], "PBEsol": [6.48, 6.48, 7.8], "LDA": [6.63, 6.63, 7.89]}, "normal to the layers": {"static_permittivity's_numerical_range": {"r²SCAN+rVV10": [109, 116], "PBEsol": [138, 150], "LDA": [111, 119]}, "permittivity_between_fields_of_±1_MV_per_cm": {"r²SCAN+rVV10": 108, "PBEsol": 130, "LDA": 110}, "polarisation_gained_in_each_field_uC_per_cm2": {"r²SCAN+rVV10": [9.47, 9.47], "PBEsol": [11.41, 11.41], "LDA": [9.62, 9.62]}, "energy_stored_in_each_field_J_per_cm3": {"r²SCAN+rVV10": [4.63, 4.63], "PBEsol": [5.41, 5.41], "LDA": [4.7, 4.7]}}, "soft_mode_along_a_b_c_per_cm": {"r²SCAN+rVV10": [99, 99, 129], "PBEsol": [89, 89, 114], "LDA": [99, 99, 129]}, "its_share_of_the_ions'_permittivity": {"r²SCAN+rVV10": [0.11, 0.11, 0.57], "PBEsol": [0.16, 0.16, 0.68], "LDA": [0.13, 0.13, 0.52]}, "the_cell's_lowest_and_highest_optical_vibration_per_cm": {"PBEsol": [73, 812]}, "gap_eV": {"r²SCAN+rVV10": 2.12, "PBEsol": 1.77, "LDA": 1.72, "HSE06": 3.34, "dielectric-dependent hybrid": 3.07}, "dielectric-dependent_hybrid's_share_of_exact_exchange": 0.143, "space_group": {"r²SCAN+rVV10": "C2/m", "PBEsol": "C2/m", "LDA": "C2/m"}, "a_b_c_A": {"r²SCAN+rVV10": [4.518, 4.518, 2.913], "PBEsol": [4.53, 4.53, 2.906], "LDA": [4.487, 4.487, 2.887]}, "angles_deg": {"r²SCAN+rVV10": [89.9, 89.9, 89.9], "PBEsol": [89.9, 89.9, 89.8], "LDA": [89.9, 89.9, 89.9]}, "volume_per_formula_unit_A3": {"r²SCAN+rVV10": 29.73, "PBEsol": 29.81, "LDA": 29.07}, "mean_polar_shift_of_Ti_along_a_b_c_A": {"r²SCAN+rVV10": [0.0, 0.0, 0.0], "PBEsol": [0.0, 0.0, 0.0], "LDA": [0.0, 0.0, 0.0]}, "what_explains_them_in_r²SCAN+rVV10": {"by_element": {"Ti": {"mean_bond_A": 1.945, "shortest_bond_A": 1.883, "coordination": 5.8, "largest_shift_A": 0.14, "mean_PBEsol_born_charge_along_a_b_c_e": [5.83, 5.83, 7.09]}, "Si": {"mean_bond_A": 1.801, "shortest_bond_A": 1.774, "coordination": 5.9, "largest_shift_A": 0.0, "mean_PBEsol_born_charge_along_a_b_c_e": [4.68, 4.68, 5.39]}, "O": {"largest_shift_A": 0.15, "mean_PBEsol_born_charge_along_a_b_c_e": [-2.82, -2.82, -3.4]}}, "framework's_bonds": {"ideal": 72, "lost": 0, "new": 0}, "valence_edge": {"over_the_mean_potential_at_the_oxygen_cores_eV": 122.97, "elements'_shares": {"O": 0.97}}, "conduction_edge": {"over_the_mean_potential_at_the_oxygen_cores_eV": 125.09, "elements'_shares": {"Ti": 0.91, "O": 0.08}}}, "changes": {"from": "rutile TiO₂, stress-free", "1000 over the mean static permittivity": {"r²SCAN+rVV10": 7.7, "PBEsol": 7.6, "LDA": 6.8, "methods_agree_on_the_sign": "yes"}, "the gap, in eV": {"r²SCAN+rVV10": -0.09, "PBEsol": -0.1, "LDA": -0.12, "HSE06": -0.06, "dielectric-dependent hybrid": 0.07, "methods_agree_on_the_sign": "no"}}, "r²SCAN+rVV10_structure": {"cell_A": [[4.518, 0.006, 0.005], [0.006, 4.518, 0.005], [0.017, 0.017, 17.477]], "fractional_positions": {"Ti": "0.0165 0.0165 0.9973; 0.5209 0.5209 0.0809; 0.0000 0.0000 0.1667; 0.4791 0.4791 0.2524; 0.9835 0.9835 0.3360; 0.0165 0.0165 0.4973; 0.5209 0.5209 0.5809; 0.0000 0.0000 0.6667; 0.4791 0.4791 0.7524; 0.9835 0.9835 0.8360", "Si": "0.5000 0.5000 0.4167; 0.5000 0.5000 0.9167", "O": "0.3137 0.3137 0.9921; 0.6874 0.6874 0.9919; 0.1956 0.8043 0.0818; 0.8043 0.1956 0.0818; 0.3041 0.3041 0.1657; 0.6959 0.6959 0.1677; 0.1957 0.8044 0.2515; 0.8044 0.1957 0.2515; 0.3126 0.3126 0.3414; 0.6863 0.6863 0.3413; 0.2083 0.7917 0.4167; 0.7917 0.2083 0.4167; 0.3137 0.3137 0.4921; 0.6874 0.6874 0.4919; 0.1956 0.8043 0.5818; 0.8043 0.1956 0.5818; 0.3041 0.3041 0.6657; 0.6959 0.6959 0.6677; 0.1957 0.8044 0.7515; 0.8044 0.1957 0.7515; 0.3126 0.3126 0.8414; 0.6863 0.6863 0.8413; 0.2083 0.7917 0.9167; 0.7917 0.2083 0.9167"}}, "run_times": ["a search with the learned potential PET-MAD (36 atoms): 149 s on 16 vCPUs (AMD EPYC).", "PBEsol relaxation in VASP, 3 runs (36 atoms): 205 to 312 s each on 32 vCPUs (AMD EPYC).", "PBEsol forces on displaced atoms in VASP, 2 runs (36 atoms): 978 to 1,386 s each on 32 vCPUs (AMD EPYC, Intel Xeon).", "r²SCAN+rVV10 relaxation in VASP (36 atoms): 611 s on 32 vCPUs (Intel Xeon).", "PBEsol permittivity and Born charges by perturbation theory in VASP, 2 runs (36 atoms): 912 to 1,142 s each on 32 vCPUs (AMD EPYC).", "r²SCAN+rVV10 forces on displaced atoms in VASP, 2 runs (36 atoms): 831 to 1,022 s each on 32 vCPUs (AMD EPYC, Intel Xeon).", "r²SCAN+rVV10 relaxation under constant forces in VASP (36 atoms): 950 s on 32 vCPUs (AMD EPYC).", "r²SCAN+rVV10 levels on a fine mesh in VASP (36 atoms): 660 s on 32 vCPUs (AMD EPYC).", "PBEsol relaxation under constant forces in VASP (36 atoms): 175 s on 32 vCPUs (AMD EPYC).", "PBEsol levels on a fine mesh in VASP, 2 runs (36 atoms): 255 to 440 s each on 32 vCPUs (AMD EPYC, Intel Xeon).", "LDA relaxation in VASP (36 atoms): 323 s on 32 vCPUs (AMD EPYC).", "LDA forces on displaced atoms in VASP (36 atoms): 509 s on 32 vCPUs (Intel Xeon).", "LDA permittivity and Born charges by perturbation theory in VASP (36 atoms): 901 s on 32 vCPUs (AMD EPYC).", "LDA relaxation under constant forces in VASP (36 atoms): 162 s on 32 vCPUs (Intel Xeon).", "LDA levels on a fine mesh in VASP (36 atoms): 240 s on 32 vCPUs (AMD EPYC).", "HSE06 single point in VASP (36 atoms): 1,322 s on 32 vCPUs (AMD EPYC).", "dielectric-dependent hybrid single point in VASP (36 atoms): 1,378 s on 32 vCPUs (AMD EPYC)."]}